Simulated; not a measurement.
{"formula": "KCa4(BO3)3", "space_group": "Ama2", "property": "point defect", "of": {"defect": "Ba on K's site"}, "method": {"name": "r²SCAN supercell at one k-point, searched from several starting structures in PBEsol, corrected for its size, and set against HSE06's band edges", "program": "VASP 6.6.1, with our DFT code for the band edges and the permittivity, and pydefect 0.10.1 for the correction"}, "notes": ["Charges from +1 to −3 were calculated, in a supercell of 102 atoms whose images lie 10.6 Å apart. There, at one mean-value k-point, away from Γ, VASP relaxed 19 defect structures with PBEsol, and then, with r²SCAN, the best at each charge that the defect held. A relaxation stops, often at its first step in the second functional, once it is predicted to gain under 4 meV more in the first or 8 meV in the second, and that gain is counted. One that runs out of steps may have up to 50 meV left. The size correction (after Kumagai and Oba) uses a static permittivity of 9 to 25 by axis.", "The remaining notes are on the crystal's structure and ground state.", "The gap in r²SCAN is typically 20 to 30% too narrow, by our tests."], "caution": "Some of these results are doubtful; see the notes after them.", "structure": {"cell": {"a": 10.602, "b": 11.477, "c": 6.508}, "sites": [["K", "4b", 0.25, 0.0812, 0.0005], ["Ca", "4a", 0, 0, 0.469], ["Ca", "4b", 0.25, 0.3468, 0.2413], ["Ca", "8c", 0.0288, 0.2866, 0.6102], ["B", "4a", 0, 0, 0.8963], ["B", "4b", 0.25, 0.1211, 0.4438], ["B", "4b", 0.25, 0.3267, 0.8184], ["O", "4a", 0, 0, 0.1063], ["O", "4b", 0.25, 0.0342, 0.586], ["O", "4b", 0.25, 0.3523, 0.6134], ["O", "8c", 0.0264, 0.3983, 0.2909], ["O", "8c", 0.1376, 0.1657, 0.3636], ["O", "8c", 0.1379, 0.3087, 0.924]], "relaxed_in": "r²SCAN", "starting_structure": "a measured one from the Crystallography Open Database"}, "values": {"host_band_gap_eV": 6.49, "stable_charges": [1, 0, -1, -2, -3], "transition_levels": [{"charges": "+1/0", "above_valence_band_eV": 5.56, "below_conduction_band_eV": 0.92}, {"charges": "0/-1", "above_valence_band_eV": 5.58, "below_conduction_band_eV": 0.91}, {"charges": "-1/-2", "above_valence_band_eV": 6.33, "below_conduction_band_eV": 0.15}, {"charges": "-2/-3", "above_valence_band_eV": 6.44, "below_conduction_band_eV": 0.04}], "formation_energy_with_fermi_level_at_valence_band_top_eV": {"+1": -3.35, "0": 2.22, "-1": 7.79, "-2": 14.13, "-3": 20.57}, "formation_energy_with_fermi_level_in_mid_gap_eV": -0.1, "growth_for_these_energies": {"favours_the_defect": "most", "chemical_potentials_from_elements_at_0_K_eV": {"Ba": -1.33, "K": -0.38}, "in_equilibrium_with": ["solid Ca₃(BO₃)₂ from the Materials Project", "solid BaB₆ from the Materials Project", "solid CaO from the Materials Project", "solid Ba₂Ca(BO₃)₂ from the Materials Project"]}, "unpaired_electrons": {"+1": 0, "0": 1, "-1": 0, "-2": 1, "-3": 0}, "capture_of_a_carrier": {"charge_before": 0, "captures": "hole", "zero_phonon_line_eV": 5.56, "relaxation_energy_eV": 0.97, "mean_phonon_energy_meV": 69, "huang_rhys_factor": 14.0, "classical_barrier_to_nonradiative_capture_eV": 5.42, "emission_peak_if_radiative_eV": 4.59, "emission_width_at_300_K_eV": 0.65}}, "ground_state": {"method": "r²SCAN", "program": "our DFT code", "energy_above_hull_meV_per_atom": 0, "magnetic_order": "none"}, "notes_on_the_results": {"notes": ["Aligned by the mean electrostatic potential, HSE06's valence-band top lies 0.81 eV below r²SCAN's, and its conduction-band bottom 0.26 eV above r²SCAN's, whose gap is 5.42 eV with the supercell's settings. Unless it is said below, a deep level stays put while those edges move, so its depth changes by that edge's shift.", "At a charge of +1, it has 10 O at 2.68 to 3.26 Å, 4 B at 2.92 to 3.07 Å and 1 Ca at 3.27 Å, where K had 10 O at 2.73 to 3.24 Å, 4 B at 2.89 to 3.06 Å and 1 Ca at 3.17 Å. At a charge of 0, with one unpaired electron and 48% of the atoms' spin on one Ba, it has 10 O at 2.84 to 3.17 Å, 4 B at 2.93 to 2.98 Å and 4 Ca at 3.30 to 3.41 Å, where K had 10 O at 2.73 to 3.24 Å, 4 B at 2.89 to 3.06 Å and 4 Ca at 3.17 to 3.43 Å. At a charge of −1, it has 10 O at 2.73 to 3.13 Å, 5 B at 2.78 to 3.12 Å and 1 Ca at 3.26 Å, where K had 10 O at 2.73 to 3.24 Å, 4 B at 2.89 to 3.06 Å and 1 Ca at 3.17 Å. At a charge of −2, with one unpaired electron and 58% of the atoms' spin on one B and one Ba, it has 5 B at 2.78 to 3.15 Å, 10 O at 2.80 to 3.21 Å and 4 Ca at 3.17 to 3.45 Å, where K had 10 O at 2.73 to 3.24 Å, 4 B at 2.89 to 3.06 Å and 4 Ca at 3.17 to 3.43 Å. At a charge of −3, it has 5 B at 2.69 to 3.21 Å, 10 O at 2.87 to 3.33 Å and 4 Ca at 3.08 to 3.45 Å, where K had 10 O at 2.73 to 3.24 Å, 4 B at 2.89 to 3.06 Å and 4 Ca at 3.17 to 3.43 Å.", "At a charge of 0 the defect can capture a hole from the valence-band top, which frees 5.56 eV. The atoms then move, by 2.6 amu^½ Å in mass-weighted distance, and give 0.97 eV to phonons, so the emission peaks at 4.59 eV. Of that relaxation, 0.47 eV is the correction for the cell's size, mostly for the ions' polarisation beyond it. The motion and its forces are only those within the cell. By the forces that set off that motion, the phonons' mean energy is 69 meV, and so the Huang–Rhys factor is 14. That makes the band 0.61 eV wide at half its height in the cold, and 0.65 eV at 300 K. The two states' parabolas cross 5.4 eV up, which is the classical barrier to capture without light. Any error in HSE06's gap passes into these energies. Stiff modes rule the phonons' mean energy, so the Huang–Rhys factor is a lower bound. The hole is taken from its band's edge, though by this method it first traps itself in this crystal, by 1.16 eV, which would lower the zero-phonon line by as much. In our tests in GaN, this method's emission peaks were 0.15 to 0.9 eV too low.", "That near the conduction-band bottom, and at so high a charge, (−1/−2) and (−2/−3) may not lie in the gap at all, given the error of the correction for the cell's size.", "O₂ is taken as no richer than at 1000 K and 1 bar, and all else is at 0 K. With the Fermi level less than 3.35 eV above the valence-band top its energy is below zero, so it would form until it had pushed the Fermi level back.", "The level (−1/−2) lies inside r²SCAN's own conduction band, and would leave the gap if it moved with that edge to HSE06's. The level (−2/−3) lies inside r²SCAN's own conduction band, and would leave the gap if it moved with that edge to HSE06's. By this method, the last electron at a charge of −2 and −3 is bound hardly more deeply, if at all, than one that traps itself in the perfect crystal, which gains 0.70 eV with its self-interaction avoided. So it may belong or pass to the host, and those charges may not be stable. The charges 0 and −2 are stable by 0.05 eV at most, which is within this method's error, so they may not all be stable. This Ba has its usual valence at a charge of +1, so at −2 and −3 the last electrons may be trapped on the host's atoms beside it. Only the nearest neighbours are listed, so longer bonds may be left out. HSE06 often makes so wide a gap too narrow, by a few tenths of an eV or, in the widest, by over 2 eV, so levels may lie further from one edge or both than is given, and one just inside the true gap may be missed. The edges' error also passes into the formation energies of charged states, and of those with a shallow or localised carrier."], "on_the_method": {"known_error": "Twenty donors' levels were 0.15 eV from measured ones on average, but the seven deeper than 0.1 eV were 0.4 off and the worst 1.4; formation energies were 0.5 eV off for Schottky and Frenkel pairs, nearly all in halides, and a like calculation of neutral oxygen vacancies was 0.8 eV off."}}, "run_times": {"this_property": ["Our DFT code, r²SCAN single point (34 atoms, 24 k-points): 20 s on 4 vCPUs (AMD EPYC).", "Our DFT code, HSE06 single point with band energies (34 atoms, 18 k-points, bands at 3 k-points): 2.5 min on 16 vCPUs (AMD EPYC).", "Our DFT code, r²SCAN single point with band energies (34 atoms, 75 k-points, bands at 4 k-points): 12 s on 16 vCPUs (AMD EPYC).", "Our DFT code, r²SCAN DFPT Γ-point phonons, permittivity and Born charges with their ground state (34 atoms, 24 k-points, further k-points of its own for the field's response): 1.7 min on 16 vCPUs (AMD EPYC).", "pydefect, finite-size charge corrections, 22 runs: 2 to 4 s each on 4 vCPUs, summing to 56 s.", "Its runs, timed or not, include those on the perfect crystal, and any on an element, but not those behind its hull of competing phases."]}}